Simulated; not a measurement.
{"formula": "La2Au3Zn", "space_group": "Fmmm", "property": "Bader charges", "method": {"name": "r²SCAN, with Bader's analysis of the density", "program": "our DFT code", "known_error": "In our tests on over 100 crystals, our DFT code's and VASP's mean charges of an element differed by 0.01 e in the median, and by about 0.3 e at most, in perchlorates, where our DFT code's match a calculation with all the electrons."}, "notes": ["Sites are numbered by element in the order of the structure's list, and are given only where an element's atoms differ by 0.05 e or more.", "A Bader charge is not an oxidation state: in a salt it's usually smaller, and in an alloy it also counts how the atoms share the space.", "Our own script averages the atoms' charges, and gives any maximum of the density on a bond between two like atoms of a non-metal or metalloid to those atoms.", "Electrons between the atoms, as in an electride, count as an atom's unless the density has a maximum there.", "The values leave out spin–orbit coupling."], "structure": {"cell": {"a": 7.584, "b": 9.334, "c": 16.162}, "sites": [["La", "8f", 0.25, 0.25, 0.25], ["La", "8g", 0.2437, 0, 0], ["Au", "8i", 0, 0, 0.1729], ["Au", "16m", 0, 0.2386, 0.4136], ["Zn", "8i", 0, 0, 0.3334]], "relaxed_in": "r²SCAN", "starting_structure": "a calculated one from the Open Quantum Materials Database"}, "values": {"mean_charges_e": {"La": 1.61, "Au": -1.06, "Zn": -0.05}, "charges_of_unlike_sites_e": {"Au1": -1.1, "Au2": -1.04}, "mean_basin_volumes_Å3": {"La": 22.1, "Au": 27.0, "Zn": 17.8}}, "ground_state": {"method": "r²SCAN", "program": "our DFT code", "energy_above_hull_meV_per_atom": 0, "magnetic_order": "none"}, "run_times": {"this_property": ["Our DFT code, r²SCAN single point with Bader charges (12 atoms, 297 k-points): 48 s on 4 vCPUs (AMD EPYC)."]}}